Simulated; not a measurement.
{"formula": "MgMnIr2", "space_group": "P4/mmm", "property": "magnetic ground state among collinear orders", "method": {"name": "r²SCAN", "program": "dft", "known_error": "On metals of V to Ni other than oxides and halides in our tests, it told rightly whether a magnet has a net moment or is an antiferromagnet in 82 of 96, made strong magnets' net moments 14% too large on average, and gave moments to 13 of 22 that have no magnetic order. Its competing phases and elements may have used any of our builds. Put on one zero, their energies agreed within 0.13 meV per atom in nine of ten, but about one magnetic run in fifty ended in another state."}, "notes": ["The moments are spins alone, and a site's is that within a sphere whose radius is about 0.4 of its atom's shortest bond.", "The values with spin–orbit coupling rest on a further run, with no atom moved and the spins started along c. All the others leave it out.", "Plain r²SCAN's moments in the antiferromagnetic metals that we tested were about right where the measured ones are large, but 1 to 2 μB too high where those are about 2 μB or less. Plain r²SCAN also gives moments, small or large, to many metals that have no magnetic order."], "caution": "Some of these results are doubtful; see the notes after them.", "structure": {"cell": {"a": 4.303, "c": 3.044}, "sites": [["Mg", "1a", 0, 0, 0], ["Mn", "1c", 0.5, 0.5, 0], ["Ir", "2e", 0, 0.5, 0.5]], "relaxed_in": "r²SCAN", "starting_structure": "a calculated one from the Open Quantum Materials Database"}, "values": {"magnetic_order": "antiferromagnetic", "kind_of_order_is_decided_in_this_method": true, "net_moment_μB_per_formula_unit": 0.0, "site_moments_μB": {"Mn": [3.57, -3.57], "Ir": [0.19, -0.19, 0.0]}, "with_spin_orbit": {"sizes_of_spin_moments_μB": {"Mn": 3.56, "Ir": {"from": 0.0, "to": 0.18}}}, "without_it_on_the_same_k_points": {"sizes_of_spin_moments_μB": {"Mn": 3.57, "Ir": {"from": 0.0, "to": 0.2}}}, "list_of_orders": [{"order": "the ground state's order (spins opposed in half of the Mn–Mn pairs at 3.06 Å and half at 4.29 Å)", "energy_meV_per_magnetic_atom": -36}, {"order": "spins opposed in none of the Mn–Mn pairs at 3.06 Å and half at 4.29 Å", "energy_meV_per_magnetic_atom": -23}, {"order": "spins opposed in all of the Mn–Mn pairs at 3.06 Å and all at 4.29 Å", "energy_meV_per_magnetic_atom": -1.1}, {"order": "parallel spins", "energy_meV_per_magnetic_atom": 0}]}, "ground_state": {"method": "r²SCAN", "program": "dft", "energy_above_hull_meV_per_atom": 42}, "notes_on_the_results": {"notes": ["By their coarse meshes of k-points, the list's energies can be several meV off.", "Spins are opposed in half of the Mn–Mn pairs at 3.04 Å and in half at 4.30 Å.", "This is the lowest state found from nine collinear starts. The list's distances and energies, per Mn, are from rougher runs with fewer k-points, on the structure relaxed from parallel spins. With the two compared states relaxed and with the full k-points, this state lies 35 meV per Mn below parallel spins. The list leaves out further states, from +36 up."]}}